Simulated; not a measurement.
{"formula": "BiCuPtS3", "space_group": "P2_12_12_1", "property": "electric field gradients and quadrupole couplings", "method": {"name": "r²SCAN", "program": "dft", "known_error": "In our tests on 74 crystals, 83 quadrupole couplings of various elements lay typically 10% from the measured ones, and within 25% four times in five, though small ones can be far off."}, "notes": ["The gradients are for atoms at rest. Vzz is the tensor's principal value of largest size. A coupling is the size of eQVzz/h, for the isotope's tabulated quadrupole moment Q (Stone, IAEA, INDC(NDS)-0833, 2021, and for Bi arXiv:2503.19488). A site's number counts its element's sites in the structure's order. The gradients are calculated with harder PAW data than usual, which can change the gradients at elements other than Bi by about a tenth.", "Spin–orbit coupling is left out, which can move the gradients at and beside Bi and Pt. In our tests it moved some heavy elements' by next to nothing, and Bi's in Bi₂Se₃ by over half.", "The remaining notes are on the crystal's structure and ground state.", "The ground state's band edges weren't searched for again with spin–orbit coupling, so its gap with that may be too wide. The ground state's two gaps alone don't show whether spin–orbit coupling has inverted the bands.", "r²SCAN puts Cu's and Ag's filled d levels too high, so such a compound's gap is typically 0.6 to 1.1 eV too narrow, and can close.", "With spin–orbit coupling a gap in r²SCAN is usually too narrow, unless the bands are inverted, so it needn't be nearer the real one than the gap without."], "structure": {"cell": {"a": 4.951, "b": 7.755, "c": 12.642}, "sites": [["Bi", "4a", 0.0901, 0.1191, 0.1307], ["Cu", "4a", 0.0226, 0.119, 0.4389], ["Pt", "4a", 0.0049, 0.6324, 0.7496], ["S", "4a", 0.2342, 0.6357, 0.9127], ["S", "4a", 0.2392, 0.1266, 0.9109], ["S", "4a", 0.2379, 0.3809, 0.704]], "relaxed_in": "r²SCAN", "starting_structure": "a calculated one from the Materials Project"}, "values": {"sites": {"Bi": {"Vzz_1e21_V_per_m2": -34.0, "asymmetry": 0.7, "Vzz_axis": "at 55° to its shortest bond (to S)", "isotope": "209Bi", "quadrupole_coupling_size_MHz": 346, "highest_NQR_line_MHz": 55.4}, "Cu": {"Vzz_1e21_V_per_m2": 1.93, "asymmetry": 0.16, "isotope": "63Cu", "quadrupole_coupling_size_MHz": 10.3, "highest_NQR_line_MHz": 5.15}, "Pt": {"Vzz_1e21_V_per_m2": null}, "S1": {"Vzz_1e21_V_per_m2": -7.49, "asymmetry": 0.57, "isotope": "33S", "quadrupole_coupling_size_MHz": 12.6, "highest_NQR_line_MHz": 6.62}, "S2": {"Vzz_1e21_V_per_m2": -7.93, "asymmetry": 0.34, "isotope": "33S", "quadrupole_coupling_size_MHz": 13.3, "highest_NQR_line_MHz": 6.78}, "S3": {"Vzz_1e21_V_per_m2": -6.69, "asymmetry": 0.7, "isotope": "33S", "quadrupole_coupling_size_MHz": 11.2, "highest_NQR_line_MHz": 6.05}}}, "ground_state": {"method": "r²SCAN", "program": "dft", "energy_above_hull_meV_per_atom": 0, "magnetic_order": "none"}, "notes_on_the_results": {"notes": ["In 10²¹ V/m², Vzz comes out as +33.0 (asymmetry 0.08) at Pt. That isn't given as a value, since it's what is left of large parts that cancel, on which our codes have disagreed.", "By Löwdin's projections, Bi's p orbital along the axis of Vzz holds 0.86 electrons, and the two across it 0.74 each on average. These counts move charge from anions to cations, so they compare only between sites with like neighbours, and to about 0.03 electron. In our tests an imbalance of under 0.2 electron followed the gradient poorly."]}, "run_times": {"this_property": ["r²SCAN single point with electric field gradients (24 atoms, 96 k-points, 800 eV cutoff): 39 s on 16 vCPUs (AMD EPYC).", "r²SCAN single point (24 atoms, 96 k-points): 23 s on 16 vCPUs (AMD EPYC).", "Together these used 17 vCPU-minutes."]}}